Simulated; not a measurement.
{"formula": "Ag2Mo2O7", "space_group": "P-1", "property": "surface energy and band edges", "of": {"face": "(0 0 1)", "termination": "Ag, with O at 0.15 Å beneath it as cut"}, "method": {"name": "r²SCAN on a slab, with HSE06 for the band edges that are marked so", "program": "dft", "known_error": "In our tests on ten faces, ionisation energies were on average 0.4 eV off in HSE06 and 0.8 in r²SCAN, and up to 1.1 and 1.7 too low (MgO), and seven faces' affinities 0.3 and 0.4 eV off on average, and up to 0.9 and 1.2; the surface energy is untested."}, "notes": ["The cut breaks 14.3 Ag–O (2.24 to 2.66 Å) bonds per nm², for the two new faces together.", "The slab is bare and stoichiometric. A learned potential (PET-OMat) chose its cut and starting positions, from which r²SCAN relaxed it, with its middle held. A reconstruction may have been missed.", "The remaining notes are on the crystal's structure and ground state.", "r²SCAN puts Cu's and Ag's filled d levels too high, so such a compound's gap is typically 0.8 to 1.5 eV too narrow, and can close."], "caution": "Some of these results are doubtful; see the notes after them.", "structure": {"cell": {"a": 6.07, "b": 7.523, "c": 7.672, "alpha": 111.51, "beta": 92.5, "gamma": 113.14}, "sites": [["Ag", "2i", 0.2061, 0.2135, 0.2255], ["Ag", "2i", 0.2266, 0.7286, 0.5428], ["Mo", "2i", 0.2408, 0.7295, 0.0433], ["Mo", "2i", 0.3293, 0.3247, 0.7472], ["O", "2i", 0.075, 0.3789, 0.8928], ["O", "2i", 0.1388, 0.7502, 0.8383], ["O", "2i", 0.1669, 0.0537, 0.6667], ["O", "2i", 0.2501, 0.3902, 0.5647], ["O", "2i", 0.3571, 0.6409, 0.2682], ["O", "2i", 0.374, 0.9904, 0.2174], ["O", "2i", 0.4955, 0.3347, 0.0329]], "relaxed_in": "r²SCAN", "starting_structure": "a measured one from the Crystallography Open Database", "slab": {"atoms": 66, "thickness_A": 20.9, "surface_cell": {"a": 6.07, "b": 7.52, "gamma": 113.1}}}, "values": {"surface_energy_J_per_m2": 0.39, "ionisation_energy_eV": 5.99, "electron_affinity_eV": 3.96, "ionisation_energy_hse06_eV": 6.76, "electron_affinity_hse06_eV": 3.67, "gap_at_face_eV": 2.03, "tensile_surface_stress_averaged_over_directions_N_per_m": 1.2, "outer_atoms_move_out_from_slab_middle_A": {"Ag": -0.25}}, "ground_state": {"method": "r²SCAN", "program": "dft", "energy_above_hull_meV_per_atom": 0, "magnetic_order": "none"}, "notes_on_the_results": {"notes": ["Another cut of this face, which the learned potential puts about as low or lower, wasn't calculated to the end or failed a check."]}, "run_times": {"this_property": ["The learned potential PET-OMat, first guess at the structure, which DFT may not use (22 atoms): 13 s on 4 vCPUs (Intel Xeon).", "The learned potential PET-OMat, screening and relaxations of candidate slabs, 4 runs: from 2.7 min (at most 128 atoms, 1 face) to 19 min (at most 128 atoms, 16 faces) on 16 vCPUs (AMD EPYC), summing to 31 min.", "r²SCAN relaxation in a fixed cell, 10 runs (cell with vacuum): from 27 s (44 atoms, 9 k-points, 7 steps) to 78 s (110 atoms, 6 k-points, 8 steps) on 16 vCPUs (AMD EPYC), summing to 7.9 min.", "r²SCAN single point, 14 runs: from 7 s (22 atoms, 48 k-points) to 45 s (110 atoms, 9 k-points, cell with vacuum) on 16 vCPUs (AMD EPYC), summing to 5.0 min.", "r²SCAN single point, 3 runs (44 atoms, 4 k-points, cell with vacuum): 26 to 32 s each on 4 vCPUs (AMD EPYC), summing to 87 s.", "r²SCAN single point with band energies, 5 runs (bands at 20 k-points, cell with vacuum): from 44 s (66 atoms, 12 k-points) to 95 s (110 atoms, 9 k-points) on 16 vCPUs (AMD EPYC), summing to 5.1 min.", "r²SCAN single point with band energies (22 atoms, 36 k-points, bands at 1 k-point): 18 s on 4 vCPUs (AMD EPYC).", "HSE06 single point with band energies (22 atoms, 36 k-points, bands at 2 k-points): 33 s on 16 vCPUs (AMD EPYC).", "HSE06 single point, 4 runs (4 k-points, cell with vacuum): from 26 s (44 atoms) to 73 s (66 atoms) on 16 vCPUs (AMD EPYC), summing to 3.0 min.", "Together these used 14 vCPU-hours.", "These runs were for 5 cuts of its faces together."]}}